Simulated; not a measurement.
{"formula": "Nb3W4Mo4", "space_group": "C2/m", "property": "Bader charges", "method": {"name": "r²SCAN, with Bader's analysis of the density", "program": "our DFT code", "known_error": "In our tests on over 100 crystals, our DFT code's and VASP's mean charges of an element differed by 0.01 e in the median, and by about 0.3 e at most, in perchlorates, where our DFT code's match a calculation with all the electrons."}, "notes": ["Sites are numbered by element in the order of the structure's list, and are given only where an element's atoms differ by 0.05 e or more.", "A Bader charge is not an oxidation state: in a salt it's usually smaller, and in an alloy it also counts how the atoms share the space.", "Our own script averages the atoms' charges, and gives any maximum of the density on a bond between two like atoms of a non-metal or metalloid to those atoms.", "Electrons between the atoms, as in an electride, count as an atom's unless the density has a maximum there.", "The values leave out spin–orbit coupling."], "values": {"mean_charges_e": {"Nb": 0.61, "W": -0.34, "Mo": -0.12}, "charges_of_unlike_sites_e": {"W1": -0.47, "W2": -0.21, "Mo1": -0.05, "Mo2": -0.19}, "mean_basin_volumes_Å3": {"Nb": 14.4, "W": 17.7, "Mo": 16.3}}, "structure": {"cell": {"a": 28.767, "b": 4.507, "c": 2.768, "beta": 93.77}, "sites": [["Nb", "2a", 0, 0, 0], ["Nb", "4i", 0.3628, 0, 0.905], ["W", "4i", 0.0912, 0, 0.7182], ["W", "4i", 0.272, 0, 0.1868], ["Mo", "4i", 0.1828, 0, 0.4535], ["Mo", "4i", 0.4542, 0, 0.6329]], "relaxed_in": "r²SCAN", "starting_structure": "a calculated one from the Alexandria database"}, "ground_state": {"method": "r²SCAN", "program": "our DFT code", "energy_above_hull_meV_per_atom": 34, "magnetic_order": "none"}, "run_times": {"this_property": ["Our DFT code, r²SCAN single point with Bader charges (11 atoms, 504 k-points): 22 s on 16 vCPUs (AMD EPYC)."]}}